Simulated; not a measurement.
{"formula": "Th2Co7", "space_group": "R-3m", "property": "magnetic ground state among collinear orders", "method": {"name": "r²SCAN", "program": "dft", "known_error": "On metals of V to Ni other than oxides and halides in our tests, it told rightly whether a magnet has a net moment or is an antiferromagnet in 82 of 96, made strong magnets' net moments 14% too large on average, and gave moments to 13 of 22 that have no magnetic order. Its competing phases and elements may have used any of our builds. Put on one zero, their energies agreed within 0.13 meV per atom in nine of ten, but about one magnetic run in fifty ended in another state."}, "notes": ["The moments are spins alone, and a site's is that within a sphere whose radius is about 0.4 of its atom's shortest bond.", "A label such as Th1 counts that element's sites, in the structure's order.", "The values with spin–orbit coupling rest on a further run, with no atom moved and the spins started along c. All the others leave it out.", "r²SCAN puts the magnetic metals Cr, Fe and Co too low in energy beside many of their compounds, so one that has been made can seem unstable, most of all where that element is among its competing phases.", "Plain r²SCAN's moments in the antiferromagnetic metals that we tested were about right where the measured ones are large, but 1 to 2 μB too high where those are about 2 μB or less. Plain r²SCAN also gives moments, small or large, to many metals that have no magnetic order."], "caution": "Some of these results are doubtful; see the notes after them.", "structure": {"cell": {"a": 4.918, "c": 38.347}, "sites": [["Th", "6c", 0, 0, 0.3528], ["Th", "6c", 0, 0, 0.4466], ["Co", "3a", 0, 0, 0], ["Co", "6c", 0, 0, 0.116], ["Co", "6c", 0, 0, 0.218], ["Co", "9d", 0.5, 0, 0.5], ["Co", "18h", 0.1659, 0.8341, 0.9403]], "relaxed_in": "r²SCAN", "starting_structure": "a calculated one from the Materials Project"}, "values": {"magnetic_order": "antiferromagnetic", "kind_of_order_is_decided_in_this_method": true, "net_moment_μB_per_formula_unit": 0.0, "site_moments_μB": {"Th1": [0.23, -0.23, 0.14, -0.14], "Th2": [0.3, -0.3], "Co1": [0.77, -0.77], "Co2": [1.57, -1.57], "Co3": [1.48, -1.48], "Co4": [1.78, -1.78], "Co5": [1.61, -1.61]}, "with_spin_orbit": {"sizes_of_spin_moments_μB": {"Th": {"from": 0.13, "to": 0.29}, "Co": {"from": 0.77, "to": 1.79}}}, "without_it_on_the_same_k_points": {"sizes_of_spin_moments_μB": {"Th": {"from": 0.14, "to": 0.3}, "Co": {"from": 0.79, "to": 1.79}}}, "list_of_orders": [{"order": "the ground state's order (spins opposed in none of the Co2–Co4 pairs at 2.41 Å, none of the Co5–Co5 pairs at 2.45 Å, none of the Co3–Co5 pairs at 2.57 Å and half of the Co1–Co5 pairs at 2.69 Å)", "energy_meV_per_magnetic_atom": -5.7}, {"order": "parallel spins", "energy_meV_per_magnetic_atom": 0}, {"order": "spins opposed in none of the Co2–Co4 pairs at 2.41 Å, none of the Co5–Co5 pairs at 2.45 Å, all of the Co3–Co5 pairs at 2.57 Å and all of the Co1–Co5 pairs at 2.69 Å", "energy_meV_per_magnetic_atom": 11.0}, {"order": "spins opposed in all of the Co2–Co4 pairs at 2.41 Å, none of the Co5–Co5 pairs at 2.45 Å, none of the Co3–Co5 pairs at 2.57 Å and none of the Co1–Co5 pairs at 2.69 Å", "energy_meV_per_magnetic_atom": 75}]}, "ground_state": {"method": "r²SCAN", "program": "dft", "energy_above_hull_meV_per_atom": 46}, "notes_on_the_results": {"notes": ["By their coarse meshes of k-points, the list's energies can be several meV off.", "Spins are parallel out to 2.58 Å, and opposed in half of the Co1–Co5 pairs at 2.69 Å and in none of the Co2–Co3 pairs at 2.84 Å.", "This is the lowest state found from 29 collinear starts. The list's distances and energies, per Co, are from rougher runs with fewer k-points, on one structure close to the final one. With the two compared states relaxed and with the full k-points, this state lies 8.2 meV per Co below parallel spins. The list leaves out further states, from +65 up.", "In its magnetic order, a distortion shifts atoms by up to 0.02 Å, which is averaged out in the structure that is given."]}}